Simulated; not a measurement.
{"material": "amorphous La₃₂Zr₂₉Mg₂₁Hf₁₈ oxide", "nominal_atomic_percent": {"Hf": 6.84, "La": 12.17, "Mg": 7.98, "O": 61.98, "Zr": 11.03}, "how_its_cells_were_made": "The learned potential PET-MAD-S 1.6 cooled 6 melts of about 100 atoms (starting temperature 3900 to 4500 K) at 86 to 99 K/ps, with its pressure corrected to DFT's, to 45% of their starting temperature, and then to 300 K in a few ps. VASP, in r²SCAN+rVV10 without spin, then relaxed each glass's atoms and volume at 0 K. Springs kept the hot anions from pairing. So fast a quench leaves more disorder than a real glass has, and the composition may really crystallise or unmix.", "cell": "Number 4 of 6. One cell's values scatter about the glass's.", "atoms_in_the_cell": {"Hf": 7, "La": 12, "Mg": 8, "O": 62, "Zr": 11}, "structure": {"method": "A learned potential's quench, last relaxed in r²SCAN+rVV10 by our DFT code.", "cubic_cell_side_angstrom": 11.165, "positions_angstrom": {"Hf": [[3.73, 8.78, 7.49], [2.52, 6.76, 9.62], [2.87, 9.62, 11.04], [8.97, 3.56, 3.92], [7.71, 8.72, 10.92], [3.14, 3.81, 10.35], [9.18, 7.75, 7.73]], "La": [[0.24, 3.95, 1.21], [4.9, 9.34, 2.49], [7.12, 0.07, 7.89], [3.88, 0.38, 5.27], [10.82, 6.39, 3.96], [8.35, 3.89, 7.31], [1.27, 2.94, 5.08], [9.12, 0.95, 0.91], [0.33, 10.08, 8.96], [4.48, 3.19, 2.76], [1.13, 9.19, 5.49], [6.36, 8.08, 5.72]], "Mg": [[1.56, 8.98, 2.5], [1.22, 0.97, 0.17], [5.69, 2.88, 8.68], [2.19, 6.46, 1.66], [1.37, 0.54, 2.99], [5.83, 3.53, 5.76], [2.61, 1.15, 8.17], [3.54, 4.04, 7.18]], "O": [[10.69, 0.64, 10.32], [7.21, 2.3, 0.45], [3.08, 8.19, 1.38], [0.19, 1.69, 1.77], [8.34, 10.68, 2.7], [6.23, 4.9, 1.45], [1.63, 10.54, 1.27], [9.67, 3.32, 10.91], [6.71, 2.27, 7.11], [5.98, 10.07, 4.4], [1.76, 7.29, 3.6], [1.19, 8.23, 10.53], [9.89, 2.77, 5.58], [1.34, 2.8, 10.44], [3.0, 2.16, 6.45], [9.32, 8.72, 9.56], [2.71, 1.92, 3.54], [5.37, 6.81, 3.71], [2.99, 5.06, 2.75], [3.65, 8.45, 9.52], [1.53, 5.39, 5.6], [5.63, 1.06, 9.38], [2.28, 0.01, 9.85], [7.53, 4.39, 5.01], [8.65, 6.29, 11.16], [5.19, 10.05, 7.0], [0.42, 0.55, 4.87], [5.46, 4.51, 7.49], [5.62, 1.98, 4.55], [7.07, 8.13, 1.69], [10.89, 8.97, 3.46], [5.06, 7.21, 7.45], [8.28, 0.35, 5.58], [9.19, 1.61, 8.11], [10.95, 4.12, 3.54], [10.49, 7.06, 6.3], [8.38, 7.36, 3.93], [10.49, 9.95, 6.94], [4.11, 4.45, 5.17], [7.02, 4.29, 9.57], [4.64, 10.29, 0.37], [0.6, 1.29, 7.78], [1.83, 7.59, 7.8], [4.17, 2.59, 0.43], [6.52, 7.77, 9.79], [7.85, 6.3, 7.63], [9.6, 8.82, 0.87], [3.5, 8.02, 5.57], [8.28, 2.06, 3.0], [0.09, 6.46, 1.53], [7.38, 10.67, 10.91], [7.91, 9.03, 7.03], [2.45, 10.38, 7.09], [5.67, 0.6, 2.28], [3.7, 2.83, 8.8], [2.25, 5.06, 8.44], [2.6, 10.16, 3.79], [10.71, 6.61, 9.01], [4.28, 5.6, 9.96], [8.68, 4.92, 2.39], [1.94, 5.44, 11.12], [10.75, 4.08, 7.89]], "Zr": [[7.04, 0.63, 3.93], [9.04, 8.92, 2.78], [3.33, 6.17, 4.49], [10.12, 0.76, 6.26], [5.68, 0.93, 0.18], [5.97, 6.06, 8.81], [10.44, 7.22, 10.97], [0.62, 5.8, 7.42], [10.78, 2.4, 9.14], [7.81, 4.27, 0.24], [7.03, 6.28, 2.64]]}}, "density": {"method": "The volume that VASP's r²SCAN+rVV10 gave after the learned potential's quench.", "known_error": "It was 4% from the measured density (root mean square) in 45 oxide glasses and dense films.", "g_per_cm3": 6.09}, "thermal_conductivity": {"method": "Calculated by the harmonic theory of Allen and Feldman, in r²SCAN+rVV10 without spin, by our plane-wave PAW DFT code. That relaxed the cell's atoms again at its volume, to 0.003 eV/Å, and found its force constants by perturbation theory, at 500 eV and Γ. They were interpolated to 4×4×4 wavevectors, with the long-ranged forces of the Born charges. A mode's diffusivity sums its couplings to the others by the heat flux, and we gave that sum's delta function a Gaussian's standard deviation of 1 meV, which is four spacings of the lower half of the modes. The modes have Bose–Einstein statistics, and the structure is frozen at every temperature. Anharmonicity, the long free paths of sound waves, any electrons' heat and a film's interfaces are left out.", "known_error": "It usually reads low, and it failed its check on films. For about 55 bulk oxide glasses at room temperature, it gave a median 0.8 of the measured value, and 0.65 to 1.1 for eight in ten. About a quarter of those were measured as diffusivities, which we multiplied by our own heat capacities. For 19 oxide and nitride films the median was 0.8 too, but that range was 0.5 to 1.6, and it predicted the changes between one laboratory's films no better than assuming none. In–Zn and In–Ga–Zn oxides read 0.45 to 0.75, and no oxide of Hf or Zr could be checked. Other temperatures are nearly unchecked, and the cold values can be much lower still, as Si₃N₄'s was at 100 K.", "at_300_k_w_per_m_k": 0.796, "along_x_y_and_z_at_300_k_w_per_m_k": [0.755, 0.807, 0.826], "by_temperature_w_per_m_k": {"100 K": 0.396, "150 K": 0.556, "200 K": 0.668, "250 K": 0.744, "300 K": 0.796, "400 K": 0.859, "500 K": 0.892, "600 K": 0.912}}, "dielectric_response": {"method": "Perturbation theory in r²SCAN+rVV10 by our DFT code, on a shifted 2×2×2 mesh, with the ions' part from the harmonic modes at Γ. One soft mode can dominate that part in a cell.", "known_error": "These weren't themselves checked against measurements. In 356 oxide cells both constants were a median 2% above those of a method in VASP, whose static constant erred by about 25% against measured oxides. That one was 1.6 to 1.8 times too high for five of nine films with much La or Zr, and only 0.4 to 0.6 of the four highest measured constants, those of Nb₂O₅, SrTa₂O₆, LaLuO₃ and a bismuth borate.", "electronic_dielectric_constant": 4.14, "static_dielectric_constant": 22.6, "mean_born_charges_e": {"Hf": 4.62, "La": 4.13, "Mg": 2.12, "O": -2.5, "Zr": 5.12}}, "run_times": ["r²SCAN+rVV10 relaxation, perturbation theory with a field and Allen–Feldman sums in our DFT code (100 atoms): 782 s on 16 vCPUs (AMD EPYC)."]}